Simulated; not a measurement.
{"series": "the step H in the O vacancy → the vacancy + H on a nearby anion, in a cell of charge +1, at the O vacancy of amorphous HfO₂ in a stack of amorphous HfO₂ on amorphous InGaZn₄O₇, by its depth at interface 1, amorphous InGaZn₄O₇ under amorphous HfO₂", "what_changes": "its depth, and with it the local bonds and strain, which differ from site to site", "about": "These values are gathered from the members' own records, and the series may have further members that aren't given here. A pair of members is compared in the methods that have both. The methods disagree on it if two put it in opposite orders, each by more than any stated margin, and it's otherwise too close to tell if one is within that margin. Signs are counted likewise. A percentage is null where the mean size is within the margin. Agreement between methods doesn't show that they're right.", "quantities": [{"quantity": "the barrier from the start, in eV", "methods_and_checks": ["Plane-wave PAW DFT, with waves that fade out about a cutoff of 510 eV and end at 561, the one k-point (¼, ¼, ¼) and 0.01 eV of Gaussian smearing. A learned potential proposed each route, and r²SCAN and HSE06 each relaxed its ends and its elastic band, unless a member's note says otherwise. The other hybrids are single points on HSE06's path, and the other functionals on r²SCAN's. Each member has its own lowest route, so the partner atoms can differ, as well as what the series changes. A route has a start and an end. Each is this route's own local minimum, with the reactants or the products side by side, and their lowest form can lie well under it. Against 10 measured activation energies of H₂'s reaction with dangling bonds and of the H's loss, with zero-point terms, HSE06 was 0.35 eV off on average (16% of their size). That missed our marks, but beat predicting no change between like cases. The others' mean misses were: HISS 0.36 eV (17%), r²SCAN 0.39 eV (18%). At the Si and Ge of a channel, its barriers counted from H₂ in the gas were on average 0.33 eV too low (21%), and its energies to free an H atom 0.48 eV too high (18%). Some of the measured barriers count from H₂ dissolved in the oxide, which could move that first error by 0.1 eV (6%) either way. Those are all in Si, SiGe, SiC or SiO₂, and no other material's, passivant's or step's energy was checked."], "members": [{"member": "at a depth of 0.2 Å (O236, which was bonded to two Hf and one Zn)", "note": "In HSE06 O131 has left its own site at the end, and lies 0.3 Å from the vacancy's. So the vacancy has moved, and the energies that use the end include that move. In r²SCAN another route's end, with the products placed otherwise, lies 0.33 eV under this one's, so the barrier from there is that much higher. The two paths differ in whether Hf181–O251 changes, so some of the functionals' spread may come from that.", "HSE06": 2.22, "HISS": 2.49, "r²SCAN": 2.06}, {"member": "at a depth of 1.0 Å (O191, which was bonded to two Hf and one Zn)", "note": "The two paths differ in whether Zn29–O243 changes, so some of the functionals' spread may come from that.", "HSE06": 1.28, "HISS": 1.51, "r²SCAN": 1.27}, {"member": "at a depth of 5.4 Å (O96, which was bonded to three Hf)", "HSE06": 2.15, "HISS": 2.34, "r²SCAN": 2.27}], "agreement": {"margin": 0.05, "all methods": {"on_each_member's_sign": {"agree": 3, "disagree": 0}, "on_each_pair's_order": {"agree": 2, "disagree": 1}}, "HISS against HSE06": {"on_each_member's_sign": {"agree": 3, "disagree": 0}, "on_each_pair's_order": {"agree": 3, "disagree": 0}, "mean_difference": 0.23, "mean_absolute_difference_as_percent_of_the_mean_size": 12.2, "mean_absolute_difference_in_changes_between_members_as_percent_of_their_mean_size": 8.5}, "r²SCAN against HSE06": {"on_each_member's_sign": {"agree": 3, "disagree": 0}, "on_each_pair's_order": {"agree": 2, "disagree": 1}, "mean_difference": -0.0167, "mean_absolute_difference_as_percent_of_the_mean_size": 5.1, "mean_absolute_difference_in_changes_between_members_as_percent_of_their_mean_size": 29.8}}}, {"quantity": "the reverse barrier, in eV", "methods_and_checks": ["Plane-wave PAW DFT, with waves that fade out about a cutoff of 510 eV and end at 561, the one k-point (¼, ¼, ¼) and 0.01 eV of Gaussian smearing. A learned potential proposed each route, and r²SCAN and HSE06 each relaxed its ends and its elastic band, unless a member's note says otherwise. The other hybrids are single points on HSE06's path, and the other functionals on r²SCAN's. Each member has its own lowest route, so the partner atoms can differ, as well as what the series changes. A route has a start and an end. Each is this route's own local minimum, with the reactants or the products side by side, and their lowest form can lie well under it. Against 10 measured activation energies of H₂'s reaction with dangling bonds and of the H's loss, with zero-point terms, HSE06 was 0.35 eV off on average (16% of their size). That missed our marks, but beat predicting no change between like cases. The others' mean misses were: HISS 0.36 eV (17%), r²SCAN 0.39 eV (18%). At the Si and Ge of a channel, its barriers counted from H₂ in the gas were on average 0.33 eV too low (21%), and its energies to free an H atom 0.48 eV too high (18%). Some of the measured barriers count from H₂ dissolved in the oxide, which could move that first error by 0.1 eV (6%) either way. Those are all in Si, SiGe, SiC or SiO₂, and no other material's, passivant's or step's energy was checked."], "members": [{"member": "at a depth of 1.0 Å (O191, which was bonded to two Hf and one Zn)", "note": "The two paths differ in whether Zn29–O243 changes, so some of the functionals' spread may come from that.", "HSE06": 0.08, "HISS": 0.09, "r²SCAN": 0.04}, {"member": "at a depth of 5.4 Å (O96, which was bonded to three Hf)", "HSE06": 0.43, "HISS": 0.57, "r²SCAN": 0.39}], "agreement": {"margin": 0.05, "all methods": {"on_each_member's_sign": {"agree": 1, "disagree": 0, "too_close_to_tell": 1}, "on_each_pair's_order": {"agree": 1, "disagree": 0}}, "HISS against HSE06": {"on_each_member's_sign": {"agree": 2, "disagree": 0}, "on_each_pair's_order": {"agree": 1, "disagree": 0}, "mean_difference": 0.075, "mean_absolute_difference_as_percent_of_the_mean_size": 29.4, "mean_absolute_difference_in_changes_between_members_as_percent_of_their_mean_size": 37.1}, "r²SCAN against HSE06": {"on_each_member's_sign": {"agree": 1, "disagree": 0, "too_close_to_tell": 1}, "on_each_pair's_order": {"agree": 1, "disagree": 0}, "mean_difference": -0.04, "mean_absolute_difference_as_percent_of_the_mean_size": 15.7, "mean_absolute_difference_in_changes_between_members_as_percent_of_their_mean_size": 0.0}}}, {"quantity": "the reaction energy, in eV", "methods_and_checks": ["Plane-wave PAW DFT, with waves that fade out about a cutoff of 510 eV and end at 561, the one k-point (¼, ¼, ¼) and 0.01 eV of Gaussian smearing. A learned potential proposed each route, and r²SCAN and HSE06 each relaxed its ends and its elastic band, unless a member's note says otherwise. The other hybrids are single points on HSE06's path, and the other functionals on r²SCAN's. Each member has its own lowest route, so the partner atoms can differ, as well as what the series changes. A route has a start and an end. Each is this route's own local minimum, with the reactants or the products side by side, and their lowest form can lie well under it. Against 10 measured activation energies of H₂'s reaction with dangling bonds and of the H's loss, with zero-point terms, HSE06 was 0.35 eV off on average (16% of their size). That missed our marks, but beat predicting no change between like cases. The others' mean misses were: HISS 0.36 eV (17%), r²SCAN 0.39 eV (18%). At the Si and Ge of a channel, its barriers counted from H₂ in the gas were on average 0.33 eV too low (21%), and its energies to free an H atom 0.48 eV too high (18%). Some of the measured barriers count from H₂ dissolved in the oxide, which could move that first error by 0.1 eV (6%) either way. Those are all in Si, SiGe, SiC or SiO₂, and no other material's, passivant's or step's energy was checked."], "members": [{"member": "at a depth of 1.0 Å (O191, which was bonded to two Hf and one Zn)", "note": "The two paths differ in whether Zn29–O243 changes, so some of the functionals' spread may come from that.", "HSE06": 1.2, "HISS": 1.41, "r²SCAN": 1.23}, {"member": "at a depth of 5.4 Å (O96, which was bonded to three Hf)", "HSE06": 1.72, "HISS": 1.78, "r²SCAN": 1.88}], "agreement": {"margin": 0.05, "all methods": {"on_each_member's_sign": {"agree": 2, "disagree": 0}, "on_each_pair's_order": {"agree": 1, "disagree": 0}}, "HISS against HSE06": {"on_each_member's_sign": {"agree": 2, "disagree": 0}, "on_each_pair's_order": {"agree": 1, "disagree": 0}, "mean_difference": 0.135, "mean_absolute_difference_as_percent_of_the_mean_size": 9.2, "mean_absolute_difference_in_changes_between_members_as_percent_of_their_mean_size": 28.8}, "r²SCAN against HSE06": {"on_each_member's_sign": {"agree": 2, "disagree": 0}, "on_each_pair's_order": {"agree": 1, "disagree": 0}, "mean_difference": 0.095, "mean_absolute_difference_as_percent_of_the_mean_size": 6.5, "mean_absolute_difference_in_changes_between_members_as_percent_of_their_mean_size": 25.0}}}]}